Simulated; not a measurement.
{"formula": "Mn3SnN", "space_group": "Pm-3m", "property": "dilute substitutional solute", "of": {"solute": "Si"}, "method": {"name": "r²SCAN supercell, relaxed in a fixed cell and corrected for its strain", "program": "dft", "known_error": "In pure non-magnetic metals, plain r²SCAN missed 22 measured heats of solution by 0.13 eV on average and up to 0.5, 32 changes of volume by 0.6 Å³ and up to 3.8, with transition metals' the worst, and 18 bindings with a vacancy by 0.07 eV and up to 0.2, and all three heats at saturation were 0.3 to 0.7 eV too high; no compound was checked; no magnet was checked in this functional."}, "notes": ["One atom of Si took the place of one of Sn or N or Mn in an antiferromagnetic supercell of 60 atoms that repeats every 10.0 Å, and the atoms were relaxed in the fixed cell. Each of three unlike sites was calculated.", "The values leave out spin–orbit coupling.", "The remaining notes are on the crystal's structure and ground state.", "A non-collinear magnetic order, of which none was calculated, may be lower.", "r²SCAN can give a metal moments that are too large, or that the real one lacks, and can choose the wrong order.", "r²SCAN's large moments on Mn made several metals' volumes over 5% too large in our tests."], "caution": "Some of these results are doubtful; see the notes after them.", "values": {"replaces": "Sn", "heat_of_solution_from_its_element_eV": -0.1, "chemical_potential_of_the_replaced_atom_for_that_heat_from_its_element_eV": -0.14, "heat_of_solution_at_saturation_eV": 1.19, "change_of_volume_Å3_per_solute_atom": -8.7}, "structure": {"cell": {"a": 4.087}, "sites": [["Mn", "3c", 0, 0.5, 0.5], ["Sn", "1a", 0, 0, 0], ["N", "1b", 0.5, 0.5, 0.5]], "relaxed_in": "r²SCAN", "starting_structure": "a measured one from the Crystallography Open Database"}, "ground_state": {"method": "r²SCAN", "program": "dft", "energy_above_hull_meV_per_atom": 0, "magnetic_order": "antiferromagnetic", "kind_of_order_is_decided_in_this_method": false}, "notes_on_the_results": {"notes": ["Its heat of solution on Sn is −0.10 eV, counted from Si (space group Fd-3m), so dissolving it gives off heat. That is for the growth of the host that favours the solute most, with a chemical potential, counted from the element at 0 K, of −0.14 eV for Sn, in equilibrium with solid Mn₃N₂ from the Materials Project and solid Mn₄N from the Materials Project. The heat would be 1.02 eV on N and 2.18 eV on Mn, in the growth that favours each. So those differences needn't be site preferences. The Si prefers the site of Sn to that of N by 1.14 eV where the host is grown poorest in Sn or Mn, and the site of Sn to that of N by 1.11 eV where it is poorest in N. At saturation the heat on Sn is 1.19 eV, with chemical potentials, counted from the elements at 0 K, of −1.29 eV for Si and −0.14 eV for Sn, in equilibrium with solid Mn₃Sn (structure by analogy), solid MnSiN₂ from our own calculations and solid Mn₄N from the Materials Project. That heat depends on how stable solid Mn₃Sn and solid MnSiN₂ really are, for which only a predicted structure was used. The higher the heat at saturation, the less dissolves.", "With the Si on Sn, relaxing moves the nearest atoms: 12 Mn by 0.07 Å inwards on average. The Si stays on the site, and as nearest neighbours has 12 Mn at 2.77 to 2.87 Å. By the cell's stress and the host's bulk modulus, each atom of Si would shrink the crystal by 8.7 Å³, or 64% of a mean atom's volume. For the fixed cell's strain, 0.02 eV has been taken off its energy there. For a large misfit, larger cells changed the heats by up to 0.2 eV in our three tests, and may change them by more. The Si has next to no moment.", "On N the Si would change the volume by +23.4 Å³, and has 6 Mn at 2.28 Å. On Mn it would change the volume by +8.6 Å³, and has 2 N at 1.83 to 2.63 Å.", "No site between the atoms was calculated. Each cell was relaxed again after the Si had been pushed 0.3 Å off its place, so that no symmetry could hold it. That lowered the cell's energy by 0.14 eV for the lone Si on Mn, and the results above are for that form. A lower form may still have been missed. Zero-point motion and the entropy of vibrations are left out.", "The remaining notes are on the crystal's structure and ground state.", "The magnetic order is undecided, since the lowest states are too close to rank with confidence.", "In its magnetic order, a distortion strains the crystal by up to 2.7%, which is averaged out in the structure that is given."]}, "run_times": {"this_property": ["Choice of a supercell: 2 s on 16 vCPUs (AMD EPYC).", "r²SCAN single point, 7 runs (spin-polarised): from 84 s (10 atoms, 1,260 k-points) to 10 min (60 atoms, 210 k-points) on 16 vCPUs (AMD EPYC), summing to 36 min.", "r²SCAN relaxation in a fixed cell, 10 runs (60 atoms, 3×3×3 k-mesh, spin-polarised): from 75 s (4 steps) to 3.5 min (6 steps) on 16 vCPUs (AMD EPYC), summing to 24 min.", "Together these used 16 vCPU-hours.", "Its runs, timed or not, include those on the perfect crystal, but not any shared ones behind its elements' energies and its competing phases."]}}